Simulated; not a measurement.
{"formula": "Zr4AlSi", "space_group": "I422", "property": "orbital make-up of the electronic states", "method": {"name": "r²SCAN, with Löwdin's projections of the states", "program": "our DFT code", "known_error": "In our tests on 61 crystals, our DFT code and VASP agreed within 0.05 eV on a centre and 1 point on a share nine times in ten, but another choice of orbitals often changes a share by 10 to 60% of itself, and typically moves a centre by 0.1 eV, or by 0.3 for an early metal's d and 0.7 for a metal's p."}, "notes": ["Our DFT code projects the states on free atoms' orbitals, made orthogonal by Löwdin's method, and our own script averages over energy, so counts and shares are approximate.", "A shell's centre is the mean energy of the middle 80% of its filled states, over all its element's atoms, and its marks are the means around their 10% and 90% points. Its count includes its share of the bonds, so a formally empty shell has one too.", "Energies are from the Fermi level, and states are counted down to −17 eV. A shell may have gaps between its marks, so its centre is a mean and needn't be a level. Weight in a distant band can pull a mark far out, and the centre too.", "Densities of states are of both spins, and are converged to about 5%, except beside narrow peaks and in dips. Those at the Fermi level are averaged over about 0.1 eV, so beside a steep edge they take in its tail.", "The rest of the states lies in shells that aren't named, such as most elements' outer s, or in no orbital, as between the atoms. Most metals' empty p shells aren't projected on, so their neighbours' counts and shares take in part of that weight."], "values": {"filled_shells": {"Zr 4d": {"electrons_per_atom": 3.1, "centre_eV": -1.19, "lower_mark_eV": -3.6, "upper_mark_eV": -0.3}, "Al 3p": {"electrons_per_atom": 2.4, "centre_eV": -2.06, "lower_mark_eV": -6.1, "upper_mark_eV": -0.4}, "Si 3p": {"electrons_per_atom": 3.1, "centre_eV": -2.61, "lower_mark_eV": -5.1, "upper_mark_eV": -0.9}}, "states_at_the_fermi_level_per_eV_per_atom": 0.75, "mean_states_per_eV_per_atom_in_ranges_from_the_fermi_level": {"−1.5 to 0 eV": 1.27, "−0.3 to 0 eV": 0.8, "0 to 0.3 eV": 0.58, "0 to 1.5 eV": 0.56}, "shares_at_the_fermi_level_percent": {"Zr 4d": 77, "Al 3p": 8, "Si 3p": 3, "the rest": 11}, "states_at_the_fermi_level_per_eV_per_atom_of_its_element": {"Zr 4d": 0.87, "Al 3p": 0.37, "Si 3p": 0.15}}, "structure": {"cell": {"a": 6.712, "c": 5.372}, "sites": [["Zr", "8j", 0.1544, 0.6544, 0.25], ["Al", "2a", 0, 0, 0], ["Si", "2b", 0, 0, 0.5]], "relaxed_in": "r²SCAN", "starting_structure": "a calculated one, made by putting other elements into a structure from the Materials Project or the Crystallography Open Database and relaxing it with the learned potential PET-OMat"}, "ground_state": {"method": "r²SCAN", "program": "our DFT code", "energy_above_hull_meV_per_atom": 17, "magnetic_order": "none"}, "notes_on_the_results": {"notes": ["Within 1.5 eV of the Fermi level the density of states, per eV and atom and averaged over about 0.1 eV, is highest (1.79) at −0.45 eV. It stays above half of that from −1.18 to −0.23 eV. Within 1.5 eV of the Fermi level it is lowest (0.36) at +0.55 eV."]}, "run_times": {"this_property": ["Our DFT code, r²SCAN single point with density of states (6 atoms, 9×9×9 k-mesh, 16×16×16 k-mesh for the density of states): 28 s on 16 vCPUs (Intel Xeon)."]}}